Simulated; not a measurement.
{"formula": "TaV5W6", "space_group": "Immm", "property": "plasma frequency and Fermi velocity", "method": {"name": "r²SCAN", "program": "The DFT code and BoltzTraP2 26.3.1", "known_error": "In our tests on 28 metals, its plasma frequencies missed the measured ones by 13% in the median and were mostly too high, most of all in the magnets Fe and FeSn, at 1.7 and 2.6 times the measured."}, "notes": ["BoltzTraP2 interpolated the bands from 10774 irreducible k-points. The sums over the Fermi surface are at 300 K, without spin–orbit coupling. The plasma frequency is Drude's, unscreened. All electrons are taken to have one mean free path λ, which isn't calculated. Correlations that make electrons heavier are left out."], "structure": {"cell": {"a": 4.39, "b": 6.199, "c": 13.092}, "sites": [["Ta", "2a", 0, 0, 0], ["V", "2d", 0.5, 0, 0.5], ["V", "4i", 0, 0, 0.3328], ["V", "4j", 0.5, 0, 0.1676], ["W", "4h", 0, 0.2428, 0.5], ["W", "8l", 0, 0.2537, 0.1696]], "relaxed_in": "r²SCAN", "starting_structure": "a calculated one from the Alexandria database"}, "values": {"plasma_frequency_eV": 6.9, "rms_fermi_velocity_1e5_m_per_s": 5.57, "resistivity_times_mean_free_path_1e-16_ohm_m2": 6.66, "lowest_plasma_frequency_eV": 6.53, "highest_plasma_frequency_eV": 7.53, "resistivity_times_mean_free_path_along_best_axis_1e-16_ohm_m2": 5.77, "resistivity_times_mean_free_path_along_worst_axis_1e-16_ohm_m2": 7.3}, "ground_state": {"method": "r²SCAN", "program": "dft", "energy_above_hull_meV_per_atom": 54, "magnetic_order": "none"}, "notes_on_the_results": {"notes": ["The plasma frequency is 7.53 eV along b, 6.59 along a and 6.53 along c, with a root mean square of 6.90. On their own k-mesh, these sums have 0.87 states per eV and atom at the Fermi level.", "The resistivity times λ is 5.77 × 10⁻¹⁶ Ω m² along b, 7.12 along c and 7.30 along a, with a harmonic mean of 6.66."]}, "run_times": {"this_property": ["r²SCAN single point with band energies, 24 runs (12 atoms, 243 k-points): from 9 s (bands at 77 k-points) to 61 s (bands at 1,078 k-points) on 16 vCPUs, summing to 12 min.", "BoltzTraP2, band interpolation and Boltzmann transport, 4 runs (12 atoms, 14 bands): from 14 s (77 irreducible k-points) to 22 s (1,331 irreducible k-points) on 4 vCPUs (AMD EPYC), summing to 64 s.", "BoltzTraP2, band interpolation and Boltzmann transport, 2 runs (12 atoms, 14 bands): 66 s (4,063 irreducible k-points) and 5.6 min (10,774 irreducible k-points) on 32 vCPUs (AMD EPYC).", "Together these used 6.9 vCPU-hours."]}}